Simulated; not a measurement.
{"material": "amorphous SiO₂/largely crystalline HfO₂ with an oxide layer of 75% W and 25% Mo", "family": "dipole layers between amorphous silica and largely crystalline hafnia", "design": {"dopant": "W", "codopant": "Mo", "share": 25}, "added_cations_1e14_per_cm2": {"Mo": 1.81, "W": 5.44}, "method": "Learned potentials made this structure. NEP89 quenched the two films, and PET-MAD relaxed them, and then, with every mass set to 25 u, melted the middle of the stack at 5000 K, held it at 3200 K for 4.5 ps, cooled it to 1400 K in 9 ps and then to 100 K, and relaxed it. r²SCAN at 500 eV (PAW, Γ point, dipole correction) then relaxed it for up to 12 steps, towards 0.12 eV/Å. Atoms tagged 0 stayed where the potentials put them, and those tagged 2 moved as one body. The undoped stacks' and crystalline oxides' values were calculated beforehand in the DFT code, with the same PAW files. A threshold shift is the vacuum step of a blank, which is the same stack with a layer of HfO₂, less this stack's.", "check_against_measurements": "This method missed its check: for six elements, differences between mean shifts were 0.32 V off, where 0.25 was allowed and predicting no change gives 0.44. That supports a large change's direction, and not its size. The other quantities are unchecked. No measured shift was compared for Mo. No measured shift was compared for W.", "limits": "There is no silicon channel, gate metal or fixed charge, and the layer was put at the interface by hand. The potentials have no explicit long-range electrostatics. PET-MAD's energies favour large dipoles more than r²SCAN's do, so it probably exaggerates differences between layers. The slab's free faces can set its gap. The melt's height is fixed by an assumed volume for each oxide, which the added thickness mostly repeats.", "note": "This is one small glass. Its step scatters from glass to glass by 0.6 to 1.2 V, depending on the layer, so only the mean of many is a prediction. A state's shares are as the DFT code divides it among the atoms, and another division would give other shares.", "zero_of_the_shifts": "The blank only adds HfO₂ to HfO₂, which should shift nothing, yet its vacuum step lies 0.26 ± 0.05 V from that of the stack with no layer, for an unknown cause. So the zero of these shifts is unsure by about that much, and those from the blank were mostly more negative than the measured ones. This layer's mean shift is negative from the blank and positive from the stack with no layer, so the calculation doesn't show which way it moves a threshold.", "threshold_shift_of_all_cells_V": {"mean": -0.197, "standard_error": 0.074, "cells": 125, "mean_from_the_stack_with_no_layer": 0.069}, "r2SCAN": {"vacuum_step_hafnia_less_silica_eV": -1.139, "slab_gap_eV": 2.558, "highest_filled_state_shares": {"O": 0.94, "Si": 0.0, "Hf": 0.06, "Mo": 0.0, "W": 0.0}, "lowest_empty_state_shares": {"O": 0.37, "Si": 0.0, "Hf": 0.04, "Mo": 0.54, "W": 0.06}, "threshold_shift_V": -0.505, "largest_force_left_eV_per_angstrom": 0.074, "dopants": {"Mo": {"effective_coordination_number": 3.95, "oxygen_bond_angstrom": 1.783, "share_of_its_oxygens_on_Si": 0.22, "share_of_its_oxygens_on_Hf": 0.33}, "W": {"effective_coordination_number": 4.18, "oxygen_bond_angstrom": 1.817, "share_of_its_oxygens_on_Si": 0.08, "share_of_its_oxygens_on_Hf": 0.54}}, "Si_O_Si_bridges": 46, "oxygens_on_one_Si": 4, "O_O_bonds": 0}, "structure_from_the_learned_potentials": {"cell_angstrom": [10.5, 10.5, 31.0], "elements": "O O O O O O Si Si Si O O O Si O Si Si Si Si O O O O O Si O O O Si O O Si O O O Si O O O Si O O Si O O O O O Si Si O Si O O O O O Si O O Si O Si O Si Si Si O O Si O O O O Hf Hf O Hf Hf O O Hf O O O Hf O O O O O O O Hf O Hf O O O O O Hf Hf O O O Hf Hf Hf O Hf O Hf O O O Hf O Hf O O O O O Hf O O O O O Hf O O Hf O Hf O O O Hf O O Hf Hf O O O Mo Mo O W O W O O O O W W O O O O O O O O W O O O O O O O W O", "tags": "11001100000011010001100001110101101101101100000100001011100001010101011112222112122221212122212121222122211211112112121221211112221211111111221211111111111111111111111111111111", "positions_angstrom": [[10.457, 8.534, 16.108], [0.564, 5.012, 12.007], [2.245, 6.961, 6.067], [9.739, 0.756, 5.28], [0.018, 0.933, 10.698], [6.95, 10.298, 10.34], [4.377, 3.445, 6.848], [8.325, 4.834, 6.628], [2.793, 5.748, 6.995], [3.972, 4.904, 6.216], [1.731, 2.239, 8.918], [9.006, 8.667, 5.608], [4.164, 0.148, 11.956], [2.946, 9.577, 12.061], [6.05, 4.673, 8.856], [7.036, 0.494, 11.814], [5.438, 9.182, 6.684], [8.047, 7.608, 6.405], [8.058, 1.578, 7.051], [1.841, 2.734, 11.495], [3.671, 7.926, 10.339], [2.16, 9.079, 7.817], [0.265, 2.458, 6.857], [9.608, 6.411, 8.639], [4.755, 3.789, 8.408], [6.943, 3.914, 9.953], [2.874, 5.135, 13.197], [10.14, 0.328, 12.195], [3.973, 8.956, 6.009], [8.499, 4.259, 11.982], [6.451, 1.424, 6.928], [6.882, 2.102, 11.8], [1.69, 9.934, 17.808], [10.213, 9.863, 7.487], [9.777, 4.703, 11.091], [10.207, 3.475, 10.111], [1.187, 9.284, 5.41], [5.474, 5.998, 9.623], [1.98, 1.997, 12.938], [9.506, 5.06, 7.741], [9.425, 6.008, 10.184], [2.014, 5.707, 11.934], [5.422, 9.258, 8.327], [1.712, 4.614, 7.467], [3.032, 2.526, 6.734], [6.487, 8.022, 6.278], [5.645, 2.652, 6.216], [3.915, 6.436, 9.776], [9.346, 2.083, 6.191], [3.34, 6.514, 8.308], [2.411, 8.58, 6.281], [6.914, 4.845, 7.475], [5.677, 10.435, 12.574], [8.411, 7.38, 8.014], [1.133, 9.157, 10.024], [8.524, 0.236, 12.406], [0.823, 2.31, 10.28], [0.404, 7.352, 8.41], [8.251, 6.157, 5.691], [1.647, 2.975, 7.489], [6.047, 0.08, 6.125], [2.301, 8.532, 11.005], [5.942, 1.275, 8.461], [7.045, 3.674, 11.548], [10.173, 9.781, 5.866], [5.649, 10.484, 9.372], [8.738, 3.546, 5.707], [4.393, 0.334, 10.346], [0.667, 8.96, 8.431], [2.166, 2.486, 14.53], [0.178, 9.391, 12.72], [0.474, 1.382, 13.118], [0.176, 4.3, 17.373], [2.06, 4.461, 24.188], [9.057, 4.455, 24.194], [0.308, 0.32, 23.896], [0.314, 7.044, 25.289], [7.425, 3.018, 21.572], [4.75, 4.012, 15.076], [7.311, 5.57, 23.909], [7.468, 8.039, 21.589], [7.311, 0.321, 23.903], [5.563, 5.901, 25.72], [0.293, 3.041, 23.705], [3.81, 1.792, 25.289], [9.09, 4.326, 22.117], [2.058, 0.652, 25.706], [2.761, 4.907, 17.529], [5.557, 3.089, 25.673], [9.015, 1.797, 21.532], [2.068, 8.344, 25.652], [3.827, 8.294, 23.7], [0.304, 1.793, 25.288], [2.206, 9.431, 22.128], [3.818, 7.046, 25.288], [7.337, 9.495, 20.194], [9.064, 8.342, 25.666], [5.393, 9.508, 21.986], [2.064, 5.905, 25.712], [2.052, 3.091, 25.655], [5.564, 9.706, 24.184], [0.21, 5.607, 21.58], [9.06, 0.646, 25.714], [3.813, 0.321, 23.894], [5.568, 8.343, 25.664], [8.929, 0.312, 20.135], [3.958, 3.377, 18.404], [5.563, 4.456, 24.196], [5.687, 2.808, 17.61], [3.755, 8.224, 21.53], [5.623, 10.356, 18.179], [5.568, 0.182, 20.202], [5.555, 0.646, 25.712], [7.275, 6.702, 19.791], [1.637, 4.228, 22.076], [7.307, 1.792, 25.296], [9.064, 7.048, 17.776], [9.059, 9.706, 24.187], [3.868, 4.159, 20.259], [9.066, 5.899, 25.718], [3.818, 3.042, 23.707], [9.293, 7.113, 21.752], [3.815, 5.568, 23.904], [5.504, 5.477, 20.383], [8.989, 9.587, 22.034], [4.192, 1.729, 19.686], [1.421, 10.312, 14.962], [9.051, 3.09, 25.672], [7.306, 3.039, 23.711], [2.062, 9.71, 24.18], [5.033, 5.326, 18.355], [0.31, 5.567, 23.903], [4.028, 2.658, 21.598], [9.36, 2.226, 18.752], [0.392, 8.759, 21.563], [3.892, 9.41, 19.844], [7.206, 1.541, 19.562], [1.668, 7.287, 11.832], [0.65, 2.225, 21.684], [5.64, 4.241, 22.069], [0.308, 8.292, 23.703], [7.316, 7.046, 25.295], [3.924, 9.68, 17.795], [7.317, 8.291, 23.706], [5.854, 4.42, 12.373], [9.49, 10.088, 18.192], [4.681, 5.022, 13.721], [0.491, 2.822, 18.093], [3.731, 6.776, 19.924], [0.246, 8.859, 17.905], [1.069, 3.035, 19.813], [0.501, 8.307, 14.29], [2.42, 1.598, 21.98], [8.013, 4.394, 17.523], [1.766, 7.316, 18.02], [5.809, 1.679, 21.708], [8.454, 5.743, 18.741], [1.968, 1.2, 15.853], [7.859, 1.661, 16.632], [2.35, 2.363, 17.544], [7.161, 4.18, 19.906], [3.61, 0.54, 16.291], [9.874, 5.308, 19.697], [2.076, 7.668, 14.471], [3.013, 5.404, 10.666], [0.036, 8.277, 19.631], [7.434, 2.604, 17.963], [5.594, 7.022, 21.678], [1.599, 7.044, 21.514], [5.183, 6.549, 14.206], [9.993, 6.975, 13.94], [3.476, 1.368, 12.77], [4.24, 7.775, 17.163], [0.303, 1.564, 16.621], [3.369, 6.494, 18.129], [0.359, 0.282, 20.703]]}, "structure_after_r2SCAN": {"cell_angstrom": [10.5, 10.5, 31.0], "elements": "O O O O O O Si Si Si O O O Si O Si Si Si Si O O O O O Si O O O Si O O Si O O O Si O O O Si O O Si O O O O O Si Si O Si O O O O O Si O O Si O Si O Si Si Si O O Si O O O O Hf Hf O Hf Hf O O Hf O O O Hf O O O O O O O Hf O Hf O O O O O Hf Hf O O O Hf Hf Hf O Hf O Hf O O O Hf O Hf O O O O O Hf O O O O O Hf O O Hf O Hf O O O Hf O O Hf Hf O O O Mo Mo O W O W O O O O W W O O O O O O O O W O O O O O O O W O", "tags": "11001100000011010001100001110101101101101100000100001011100001010101011112222112122221212122212121222122211211112112121221211112221211111111221211111111111111111111111111111111", "positions_angstrom": [[10.588, 9.067, 16.184], [0.588, 5.076, 12.043], [2.245, 6.961, 6.067], [9.739, 0.756, 5.28], [0.069, 0.992, 10.732], [6.957, 10.322, 10.353], [4.377, 3.445, 6.848], [8.325, 4.834, 6.628], [2.793, 5.748, 6.995], [3.972, 4.904, 6.216], [1.731, 2.239, 8.918], [9.006, 8.667, 5.608], [4.172, 0.201, 11.973], [2.961, 9.624, 12.045], [6.05, 4.673, 8.856], [7.043, 0.545, 11.82], [5.438, 9.182, 6.684], [8.047, 7.608, 6.405], [8.058, 1.578, 7.051], [1.909, 2.809, 11.479], [3.671, 7.964, 10.321], [2.16, 9.079, 7.817], [0.265, 2.458, 6.857], [9.608, 6.411, 8.639], [4.755, 3.789, 8.408], [6.956, 3.956, 9.966], [2.948, 5.347, 13.217], [10.164, 0.459, 12.243], [3.973, 8.956, 6.009], [8.534, 4.274, 11.992], [6.451, 1.424, 6.928], [6.867, 2.15, 11.791], [1.79, 10.625, 17.771], [10.213, 9.863, 7.487], [9.813, 4.74, 11.114], [10.264, 3.53, 10.124], [1.187, 9.284, 5.41], [5.466, 6.005, 9.614], [2.011, 2.124, 12.951], [9.506, 5.06, 7.741], [9.435, 6.026, 10.189], [2.028, 5.801, 11.954], [5.422, 9.258, 8.327], [1.712, 4.614, 7.467], [3.032, 2.526, 6.734], [6.487, 8.022, 6.278], [5.645, 2.652, 6.216], [3.916, 6.466, 9.774], [9.346, 2.083, 6.191], [3.34, 6.514, 8.308], [2.411, 8.58, 6.281], [6.914, 4.845, 7.475], [5.687, 10.487, 12.586], [8.411, 7.38, 8.014], [1.125, 9.192, 10.016], [8.545, 0.33, 12.405], [0.871, 2.36, 10.298], [0.404, 7.352, 8.41], [8.251, 6.157, 5.691], [1.647, 2.975, 7.489], [6.047, 0.08, 6.125], [2.308, 8.585, 10.994], [5.942, 1.275, 8.461], [7.064, 3.722, 11.565], [10.173, 9.781, 5.866], [5.654, 10.489, 9.38], [8.738, 3.546, 5.707], [4.411, 0.373, 10.358], [0.667, 8.96, 8.431], [2.218, 2.814, 14.447], [0.23, 9.552, 12.81], [0.477, 1.562, 13.133], [0.355, 4.968, 17.39], [2.212, 5.314, 24.278], [9.21, 5.308, 24.285], [0.461, 1.173, 23.987], [0.466, 7.898, 25.38], [7.598, 3.868, 21.678], [4.889, 4.567, 15.195], [7.464, 6.423, 24.0], [7.596, 8.886, 21.684], [7.464, 1.174, 23.994], [5.715, 6.754, 25.811], [0.445, 3.894, 23.796], [3.962, 2.645, 25.38], [9.238, 5.181, 22.219], [2.211, 1.505, 25.797], [2.916, 5.623, 17.622], [5.709, 3.942, 25.764], [9.172, 2.655, 21.542], [2.221, 9.198, 25.743], [3.98, 9.147, 23.791], [0.457, 2.646, 25.379], [2.367, 10.296, 22.221], [3.97, 7.9, 25.379], [7.503, 10.306, 20.266], [9.216, 9.195, 25.757], [5.566, 10.327, 22.072], [2.216, 6.758, 25.803], [2.204, 3.944, 25.746], [5.716, 10.56, 24.275], [0.368, 6.496, 21.688], [9.212, 1.5, 25.804], [3.965, 1.174, 23.985], [5.72, 9.196, 25.754], [9.081, 1.142, 20.163], [4.105, 4.094, 18.47], [5.715, 5.309, 24.287], [5.868, 3.592, 17.713], [3.873, 9.022, 21.626], [5.752, 11.074, 18.262], [5.719, 0.969, 20.269], [5.707, 1.499, 25.802], [7.439, 7.496, 19.902], [1.757, 5.074, 22.134], [7.46, 2.646, 25.387], [9.29, 7.835, 17.966], [9.211, 10.559, 24.278], [4.022, 4.918, 20.325], [9.219, 6.752, 25.808], [3.97, 3.895, 23.798], [9.439, 7.975, 21.834], [3.968, 6.422, 23.995], [5.642, 6.278, 20.466], [9.14, 10.449, 22.12], [4.322, 2.49, 19.782], [1.572, 10.744, 15.035], [9.203, 3.943, 25.762], [7.458, 3.893, 23.802], [2.214, 10.564, 24.271], [5.185, 6.089, 18.446], [0.462, 6.42, 23.994], [4.199, 3.46, 21.689], [9.522, 2.945, 18.755], [0.55, 9.647, 21.665], [4.02, 10.189, 19.951], [7.352, 2.308, 19.568], [1.664, 7.371, 11.853], [0.801, 3.095, 21.752], [5.779, 5.069, 22.156], [0.46, 9.145, 23.794], [7.468, 7.9, 25.386], [4.064, 10.38, 17.894], [7.47, 9.144, 23.796], [5.9, 4.488, 12.407], [9.604, 10.753, 18.232], [4.775, 5.31, 13.683], [0.706, 3.504, 18.112], [3.856, 7.533, 20.025], [0.348, 9.518, 17.981], [1.23, 3.788, 19.837], [0.633, 8.591, 14.434], [2.552, 2.455, 22.078], [8.212, 5.195, 17.623], [1.897, 8.021, 18.117], [5.994, 2.504, 21.761], [8.622, 6.511, 18.885], [2.058, 1.655, 15.912], [7.997, 2.503, 16.608], [2.532, 3.036, 17.556], [7.336, 4.997, 20.0], [3.756, 1.145, 16.332], [10.05, 6.066, 19.818], [2.236, 8.023, 14.572], [2.995, 5.462, 10.672], [0.296, 9.069, 19.749], [7.63, 3.387, 17.994], [5.73, 7.846, 21.746], [1.789, 7.903, 21.662], [5.313, 6.888, 13.873], [10.2, 7.185, 14.208], [3.467, 1.4, 12.805], [4.389, 8.485, 17.26], [0.446, 2.206, 16.66], [3.51, 7.21, 18.228], [0.503, 1.113, 20.751]]}, "run_times": ["melt and quench of 2 cells with the learned potential PET-MAD, 64 runs (176 atoms): 2,081 to 5,469 s each on 4 vCPUs (AMD EPYC, Intel Xeon).", "r²SCAN relaxation, 127 runs (176 atoms): 154 to 815 s each on 16 vCPUs (AMD EPYC, Intel Xeon).", "HSE06 single point, 4 runs (176 atoms): 682 to 804 s each on 16 vCPUs (AMD EPYC, Intel Xeon)."]}